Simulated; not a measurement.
{"formula": "LaPt2Au4", "space_group": "I4/mmm", "property": "Mössbauer parameters", "of": {"nucleus": "197Au"}, "method": {"name": "r²SCAN", "program": "dft", "known_error": "Those of linear gold(I) were 11 to 38% too small, and those of square-planar gold(III) up to 1.9 mm/s off, most of all where the measured one is near zero."}, "notes": ["Spin–orbit coupling is left out, which can move the gradients at and beside Pt and Au. In our tests it moved some heavy elements' by next to nothing, and Bi's in Bi₂Se₃ by over half.", "Where the asymmetry is near 1, the signs and Vzz's axis say little."], "structure": {"cell": {"a": 6.995, "c": 5.48}, "sites": [["La", "2a", 0, 0, 0], ["Pt", "4d", 0, 0.5, 0.25], ["Au", "8h", 0.3024, 0.3024, 0]], "relaxed_in": "r²SCAN", "starting_structure": "a calculated one from the Alexandria database"}, "values": {"sites": {"Au": {"isomer_shift_mm_per_s": null, "quadrupole_splitting_mm_per_s": 2.91, "Vzz_1e21_V_per_m2": 23.9, "asymmetry": 0.97, "Vzz_axis": "at right angles to c (towards a neighbouring La)"}}}, "ground_state": {"method": "r²SCAN", "program": "dft", "energy_above_hull_meV_per_atom": 96, "magnetic_order": "none"}, "notes_on_the_results": {"notes": ["The parameters are for atoms at rest. Velocities are for the γ ray of 77.3 keV. The splitting has the sign of eQVzz, for the ground level's tabulated quadrupole moment Q of +547 mb (Stone, IAEA, INDC(NDS)-0833, 2021).", "At Au the isomer shift comes out as +2.34 mm/s.", "By Löwdin's projections in the DFT code, Au's d orbitals hold 9.67 electrons, and dxy + dx²−y² − (dxz + dyz)/2 − dz² is +0.03, with z along the axis of Vzz. These counts move charge from anions to cations, so they compare only between sites with like neighbours, and to about 0.03 electron. A positive imbalance makes Vzz more positive, but uneven p orbitals, which aren't counted, often outweigh it.", "The isomer shift is against a source in Pt, from the density at the nucleus by a straight line that is fitted to the measured shifts of 12 sites. It misses those by nearly a fifth of their range, so the shift isn't given as a value."]}, "run_times": {"this_property": ["r²SCAN single point with electric field gradients (7 atoms, 2,880 k-points): 4.2 min on 4 vCPUs (Intel Xeon).", "r²SCAN single point with electric field gradients on a coarser k-mesh as a check (7 atoms, 1,372 k-points): 24 s on 4 vCPUs (Intel Xeon).", "r²SCAN single point (7 atoms, 9×9×9 k-mesh): 11 s on 4 vCPUs (AMD EPYC).", "Together these used 19 vCPU-minutes."]}}